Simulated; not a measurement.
{"formula": "Ge", "space_group": "Fd-3m", "property": "phonon spectrum", "method": {"name": "harmonic phonons by finite displacements in r²SCAN", "program": "The DFT code for the forces and phonopy 4.13 for the interpolation, with our own scripts for the force constants and sums", "known_error": "In our tests of r²SCAN on insulators without moments, the highest optical frequency at Γ, without any longitudinal shift, was typically 1.3% from the measured one (91 crystals) and the entropy at 298 K 1.2% (62), with nine in ten within about 6 and 4%, but one soft polar mode was 30% too low."}, "notes": ["The force constants are from frozen waves at 3 distinct wavevectors, on a superlattice that is at least 21 Å across.", "The sums over the modes are given whether or not the crystal survives to each temperature, and leave out anharmonicity and thermal expansion.", "An element's Born charges are left out, though with three or more atoms in the cell they can raise longitudinal modes near Γ.", "An instability between the calculated wavevectors could be missed, as could a weak one to a uniform strain.", "The Debye temperature is that of a Debye spectrum with the same mean frequency, and can lie far from the usual one, which rests on the sound waves.", "The dispersion's lines are in the reciprocal axes of the conventional cell, and run from Γ up to the wave that doubles the primitive cell. A point with * is interpolated, which is least sure for the lowest branches, and can make a real mode imaginary. Only the lowest and the highest modes are listed, and … stands for the rest."], "values": {"has_imaginary_modes": false, "highest_frequency_cm-1": 288, "optical_frequencies_at_gamma_cm-1": [70, 70, 70, 77, 77, 77, 78, 78, 88, 88, 88, 88, 88, 88, 95, 95, 98, 98, 98, 98, 98, 98, 100, 100, 100, 100, 100, 100, 104, 106, 106, 106, 156, 156, 156, 159, 159, 159, 166, 173, 173, 187, 191, 191, 191, 208, 208, 215, 215, 215, 222, 222, 222, 230, 233, 233, 233, 233, 241, 244, 244, 244, 246, 246, 246, 261, 261, 268, 268, 268, 268, 270, 270, 270, 272, 272, 273, 273, 275, 275, 275, 278, 278, 278, 280, 280, 280, 281, 281, 281, 282, 284, 284, 285, 285, 285, 287, 287, 287], "frequencies_at_zone_boundary_cm-1": {"L": [49, 49, 57, 57, 74, 74, 79, 80, 80, 80, 80, 81, 82, 87, 91, 91, 93, 96, 96, 96, 97, 98, 98, 98, 99, 99, 100, 100, 102, 102, 102, 102, 103, 104, 104, 104, 145, 145, 153, 164, 164, 173, 181, 181, 194, 195, 195, 208, 208, 209, 209, 210, 213, 214, 221, 221, 224, 232, 234, 234, 237, 238, 241, 241, 245, 248, 248, 249, 265, 265, 266, 266, 266, 267, 269, 269, 269, 272, 272, 273, 273, 274, 274, 277, 278, 279, 279, 281, 281, 281, 281, 283, 283, 283, 284, 284, 284, 284, 284, 286, 286, 286], "X": [55, 55, 61, 61, 73, 73, 75, 75, 78, 78, 80, 80, 88, 88, 92, 92, 95, 95, 97, 97, 98, 98, 98, 98, 100, 100, 100, 100, 103, 103, 103, 103, 104, 104, 108, 108, 134, 134, 142, 142, 187, 187, 190, 190, 191, 191, 194, 194, 203, 203, 212, 212, 215, 215, 218, 218, 231, 231, 234, 234, 235, 235, 241, 241, 244, 244, 253, 253, 264, 264, 265, 265, 269, 269, 270, 270, 270, 270, 271, 271, 274, 274, 274, 274, 279, 279, 280, 280, 281, 281, 282, 282, 282, 282, 284, 284, 285, 285, 286, 286, 288, 288]}, "dispersion_cm-1": {"(ζ, 0, 0)": {"ζ = 0": [0, 0, 0, 70, 70, 70, 77, 77, 77, 78, 78, 88, 88, 88, 88, 88, 88, 95, 95, 98, 98, 98, 98, 98, 98, 100, 100, 100, 100, 100, 100, 104, 106, 106, 106, 156, 156, 156, 159, 159, 159, "…", 281, 281, 281, 282, 284, 284, 285, 285, 285, 287, 287, 287], "ζ = 1/2*": [32, 32, 55, 69, 69, 74, 76, 76, 76, 76, 79, 82, 82, 85, 91, 91, 91, 94, 96, 97, "…", 283, 285, 285, 285, 286, 286, 286, 287], "ζ = 1": [55, 55, 61, 61, 73, 73, 75, 75, 78, 78, 80, 80, 88, 88, 92, 92, 95, 95, 97, 97, 98, 98, 98, 98, 100, 100, 100, 100, 103, 103, "…", 282, 282, 284, 284, 285, 285, 286, 286, 287, 287]}, "(ζ, ζ, 0)": {"ζ = 0": [0, 0, 0, 70, 70, 70, 77, 77, 77, 78, 78, 88, 88, 88, 88, 88, 88, 95, 95, 98, 98, 98, 98, 98, 98, 100, 100, 100, 100, 100, 100, 104, 106, 106, 106, 156, 156, 156, 159, 159, 159, "…", 281, 281, 281, 282, 284, 284, 285, 285, 285, 287, 287, 287], "ζ = 1/2*": [44, 45, 65, 66, 67, 69, 76, 78, 79, 79, 80, 82, 83, 85, 91, "…", 284, 284, 284, 285, 285, 286, 286, 286], "ζ = 1": [55, 55, 61, 61, 73, 73, 75, 75, 78, 78, 80, 80, 88, 88, 92, 92, 95, 95, 97, 97, 98, 98, 98, 98, 100, 100, 100, 100, 103, 103, "…", 282, 282, 284, 284, 285, 285, 286, 286, 287, 287]}, "(ζ, ζ, ζ)": {"ζ = 0": [0, 0, 0, 70, 70, 70, 77, 77, 77, 78, 78, 88, 88, 88, 88, 88, 88, 95, 95, 98, 98, 98, 98, 98, 98, 100, 100, 100, 100, 100, 100, 104, 106, 106, 106, 156, 156, 156, 159, 159, 159, "…", 281, 281, 281, 282, 284, 284, 285, 285, 285, 287, 287, 287], "ζ = 1/4*": [28, 28, 48, 68, 68, 74, 74, 76, 78, 78, 78, 84, 84, 84, 90, 90, 91, 96, 96, 97, 98, 98, 98, 98, 98, "…", 284, 284, 285, 285, 285, 287, 287, 287], "ζ = 1/2": [49, 49, 57, 57, 74, 74, 79, 80, 80, 80, 80, 81, 82, 87, 91, 91, 93, 96, 96, 96, 97, 98, 98, "…", 284, 284, 284, 284, 284, 286, 286, 286]}}, "density_of_states": {"bin_width_cm-1": 20, "percent_of_modes": [0, 1, 2, 7, 17, 9, 2, 2, 3, 5, 7, 8, 5, 20, 14]}, "mean_frequency_cm-1": 189, "debye_temperature_of_the_mean_frequency_K": 362, "widest_gap_cm-1": 8, "branch_groups": [{"branches": 68, "range_cm-1": [0, 253]}, {"branches": 34, "range_cm-1": [261, 288]}], "zero_point_energy_meV_per_atom": 35.1, "vibrational_free_energy_meV_per_atom": {"50 K": 35, "100 K": 31, "200 K": 14, "298 K": -13, "600 K": -140, "1000 K": -367}, "vibrational_entropy_J_per_K_mol_atoms": {"50 K": 3.1, "100 K": 10.0, "200 K": 22.5, "298 K": 31.3, "600 K": 48.0, "1000 K": 60.6}, "isochoric_heat_capacity_J_per_K_mol_atoms": {"50 K": 6.3, "100 K": 14.2, "200 K": 21.0, "298 K": 23.0, "600 K": 24.4, "1000 K": 24.8}, "isochoric_specific_heat_at_298_K_J_per_g_K": 0.317, "mean_on_site_force_constant_N_per_m": {"Ge": 181}, "rms_displacement_along_one_axis_at_298_K_Å": {"Ge": 0.083}, "rms_displacement_along_one_axis_at_0_K_Å": {"Ge": 0.04}}, "measured": ["Measured on Ge (diamond, Fd-3m): Debye temperature 360 K (mean value).", "Measured on Ge (diamond, Fd-3m): Debye temperature 370 K (0 K).", "Measured on Ge (diamond, Fd-3m): Debye temperature 378 K.", "Measured on Ge (diamond cubic, Fd-3m): heat capacity 22.2 J/(mol K) (293 K).", "Measured on Ge (diamond, Fd-3m): heat capacity 22.5 J/(mol K), or 22.5 J/(K·mol of atoms) (273 to 373 K).", "Measured on Ge (diamond, Fd-3m): heat capacity 22.5 J/(mol K) (273 to 373 K).", "Measured on Ge (diamond type, Fd-3m): highest zone-centre phonon 301 cm⁻¹ (Raman scattering).", "Measured on Ge (diamond, Fd-3m): highest zone-centre phonon 300.7 cm⁻¹ (single crystal, 298 K, Raman scattering).", "Measured on Ge (cubic, Fd-3m): standard entropy 31.09 J/(mol K), or 31.09 J/(K·mol of atoms) (298.15 K).", "Measured on Ge (cubic, Fd-3m): standard entropy 31.09 J/(mol K) (298.15 K).", "Measured on Ge (cubic, Fd-3m): standard entropy 31.1 J/(mol K) (298 K)."], "structure": {"origin_choice": 2, "cell": {"a": 15.249}, "sites": [["Ge", "8a", 0.125, 0.125, 0.125], ["Ge", "32e", 0.2169, 0.2169, 0.2169], ["Ge", "96g", 0.0674, 0.0674, 0.3704]], "relaxed_in": "r²SCAN", "starting_structure": "a calculated one from the Materials Project"}, "ground_state": {"method": "r²SCAN", "program": "dft", "energy_above_hull_meV_per_atom": 45, "magnetic_order": "none"}, "notes_on_the_results": {"notes": ["The zone's boundary is listed only where a wave doubles the cell. The softest mode there moves the atoms mostly across the wavevector.", "The remaining notes are on the crystal's structure and ground state.", "Another structure of this formula, a measured one (COD 9011999) in space group Fd-3m too but with its atoms arranged differently, lies 44 meV per atom below the crystal.", "At its size, the gap in r²SCAN is typically 20 to 40% too narrow, by our tests, and can be under half the real one."]}, "run_times": {"this_property": ["r²SCAN single point (34 atoms, 32 k-points): 23 s on 4 vCPUs (AMD EPYC).", "r²SCAN single point, 25 runs: from 23 s (34 atoms, 32 k-points) to 1.7 min (68 atoms, 16 k-points) on 16 vCPUs (AMD EPYC), summing to 29 min.", "phonopy, phonon spectrum and thermal properties from given force constants (34 atoms): 3 s on 4 vCPUs (AMD EPYC).", "phonopy, phonon density of states from given force constants (34 atoms): 2 s on 4 vCPUs (AMD EPYC).", "phonopy, phonon dispersion from given force constants (34 atoms): 3 s on 4 vCPUs (AMD EPYC).", "Together these used 7.9 vCPU-hours."]}}